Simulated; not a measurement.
{"formula": "C12H8CdN2O4S", "space_group": "P-42_1m", "property": "band gap under pressure", "method": {"name": "r²SCAN+rVV10, from cells of slightly less and more volume with the shape and atoms relaxed, at 0 K", "program": "dft", "known_error": "In our tests of r²SCAN on nine mostly stiff crystals without moments, the gap's dE/d ln V was on average 1.0 eV from the measured one and its dE/dP 7 meV per GPa, though a soft crystal's error per GPa can be many times that."}, "notes": ["The remaining notes are on the crystal's structure and ground state.", "The gap in r²SCAN+rVV10 is typically 20 to 30% too narrow, by our tests."], "caution": "Some of these results are doubtful; see the notes after them.", "structure": {"cell": {"a": 6.857, "c": 14.312}, "sites": [["N", "2c", 0, 0.5, 0.1275], ["N", "2c", 0, 0.5, 0.7987], ["H", "4e", 0.2128, 0.7128, 0.1341], ["H", "4e", 0.2116, 0.7116, 0.7937], ["H", "4e", 0.2222, 0.7222, 0.3075], ["H", "4e", 0.222, 0.722, 0.6183], ["Cd", "2c", 0, 0.5, 0.966], ["C", "2c", 0, 0.5, 0.322], ["C", "2c", 0, 0.5, 0.4208], ["C", "2c", 0, 0.5, 0.5055], ["C", "2c", 0, 0.5, 0.6042], ["C", "4e", 0.1191, 0.6191, 0.175], ["C", "4e", 0.1189, 0.6189, 0.7514], ["C", "4e", 0.124, 0.624, 0.2716], ["C", "4e", 0.1241, 0.6241, 0.6546], ["O", "8f", 0.0168, 0.8268, 0.9387], ["S", "2a", 0, 0, 0]], "relaxed_in": "r²SCAN+rVV10", "starting_structure": "a measured one from the Crystallography Open Database"}, "values": {"gap_slope_with_pressure_meV_per_GPa": null, "gap_slope_with_log_volume_eV": null, "least_direct_gap_slope_with_log_volume_eV": null, "hydrostatic_bulk_modulus_GPa": 30.9}, "ground_state": {"method": "r²SCAN+rVV10", "program": "dft", "energy_above_hull_meV_per_atom": 310, "band_gap_eV": 2.13, "magnetic_order": "none"}, "notes_on_the_results": {"notes": ["With 2% less and more volume (steps of 0.02 in ln V), and the shape and atoms relaxed, the pressure changes by +0.65 and −0.59 GPa, which is a bulk modulus of 30.9 GPa. Each 1% of volume changes a by 0.48% and c by 0.03%.", "The r²SCAN+rVV10 gap changes by −3 meV when squeezed and by −7 meV when stretched. Those make no single slope. The squeezed side alone gives a dE/d ln V of 0.16 eV and the stretched side −0.34, and neither counts as a result.", "The least direct gap changes by −3 meV when squeezed and by −7 meV when stretched. Those make no single slope. The squeezed side alone gives a dE/d ln V of 0.16 eV and the stretched side −0.34, and neither counts as a result."]}, "run_times": {"this_property": ["r²SCAN+rVV10 relaxation in a fixed cell, 5 runs (56 atoms, 64 k-points): from 36 s (1 step) to 97 s (6 steps) on 16 vCPUs (Intel Xeon), summing to 5.8 min.", "r²SCAN+rVV10 single point with band energies, 3 runs (56 atoms, 16 k-points, bands at 18 k-points): 12 to 20 s each on 16 vCPUs (Intel Xeon), summing to 49 s.", "Together these used 1.8 vCPU-hours."]}}